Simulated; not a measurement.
{"formula": "LiAgTe", "space_group": "F-43m", "property": "spin–orbit splittings at the band edges", "method": {"name": "r²SCAN with spin–orbit coupling", "program": "dft", "known_error": "In our tests on 11 semiconductors with no atom heavier than tellurium, r²SCAN's split-off energies were typically 5% under the measured ones (in Carrier and Wei, arXiv:cond-mat/0403409), while its gaps are usually too narrow, and its spin splittings have had only one test against measurement (Sakano et al., arXiv:1205.3005)."}, "notes": ["The bands, and so the gap, were made self-consistent with spin–orbit coupling, with no atom moved.", "The remaining notes are on the crystal's structure and ground state.", "r²SCAN puts Cu's and Ag's filled d levels too high, so such a compound's gap is typically 0.6 to 1.1 eV too narrow, and can close.", "With spin–orbit coupling a gap in r²SCAN is usually too narrow, so it needn't be nearer the real one than the gap without."], "structure": {"cell": {"a": 6.602}, "sites": [["Li", "4a", 0, 0, 0], ["Ag", "4b", 0.5, 0.5, 0.5], ["Te", "4c", 0.25, 0.25, 0.25]], "relaxed_in": "r²SCAN", "starting_structure": "a calculated one from the Open Quantum Materials Database"}, "values": {"r²SCAN_gap_without_the_coupling_eV": 1.22, "r²SCAN_gap_with_the_coupling_eV": 1.03, "valence_top_at": "Γ", "conduction_bottom_at": "Γ", "valence_split_off_energy_eV": 0.59, "valence_spin_splitting_meV": 0, "conduction_spin_splitting_meV": 0, "conduction_spin_splitting_coefficient_α_eV_Å": "under 0.05"}, "ground_state": {"method": "r²SCAN", "program": "dft", "energy_above_hull_meV_per_atom": 11, "magnetic_order": "none"}, "notes_on_the_results": {"notes": ["Without the coupling, the valence edge at Γ is a threefold level. With it, the edge there is fourfold, counting spins, and a twofold level lies 590 meV lower, which is the split-off energy.", "Without the coupling, the conduction edge isn't a threefold level that lies clear of the other bands, so it gets no split-off energy.", "Spins at the valence edge: the band's two branches lie within 1 meV of each other. At Γ the level is fourfold, or nearly, so no one linear coefficient describes it. In the directions that were tried, a step of 0.004 Å⁻¹ parts the two levels nearest the gap as an α of up to 0.09 eV Å would, which doesn't count.", "Spins at the conduction edge: the band's two branches lie within 1 meV of each other. Near Γ they have no splitting that is linear in k, or one with a coefficient under 0.05 eV Å.", "The remaining notes are on the crystal's structure and ground state.", "An estimate puts this formula's other structure higher. It rests on a stored DFT result in the DFT code's r²SCAN+rVV10, shifted by a fit to the scale of the DFT code's r²SCAN. Only the shift depends on a structure that a learned potential relaxed."]}, "run_times": {"this_property": ["r²SCAN+SOC single point with band energies (3 atoms, 5×5×5 k-mesh, with a search for the band edges over many further k-points): 10 s on 4 vCPUs (Intel Xeon)."]}}